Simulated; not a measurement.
{"formula": "HgCdNiF6", "space_group": "P-31c", "property": "band gap", "method": {"name": "HSE06, without phonons or spin–orbit coupling, but for the values that name the coupling", "program": "dft", "known_error": "In our tests on 44 magnetic insulators of 3d metals, HSE06 missed the measured gap, mostly an edge of absorption, by 0.7 eV on average, and was usually too wide."}, "notes": ["Excitations within a partly filled d shell can absorb light far below this gap.", "That is with the moments along c, and is only an estimate, since a magnet's band edges may be other states in the two methods.", "The remaining notes are on the crystal's structure and ground state.", "r²SCAN+U can choose the wrong magnetic order, or give one to a crystal that really has none."], "structure": {"cell": {"a": 5.606, "c": 9.117}, "sites": [["Hg", "2c", "1/3", "2/3", 0.25], ["Cd", "2b", 0, 0, 0], ["Ni", "2d", "2/3", "1/3", 0.25], ["F", "12i", 0.0404, 0.3597, 0.6294]], "relaxed_in": "r²SCAN+U (U = 2.4 eV on Ni)", "starting_structure": "a calculated one from the Alexandria database"}, "values": {"band_gap_eV": 3.49, "gap_type": "indirect, but nearly direct", "valence_top_at": "A", "conduction_bottom_at": "Γ", "least_direct_gap_eV": 3.51, "least_direct_gap_at": "Γ", "band_gap_with_spin_orbit_eV": 3.44, "sizes_of_the_largest_moments_within_atomic_spheres_μB": {"Ni": 1.76}}, "ground_state": {"method": "r²SCAN+U", "program": "dft", "energy_above_hull_meV_per_atom": 54, "band_gap_eV": 2.46, "band_gap_with_spin_orbit_eV": 2.41, "magnetic_order": "antiferromagnetic"}, "notes_on_the_results": {"notes": ["The gap with spin–orbit coupling is HSE06's, less the 0.05 eV that the coupling takes from the gap in r²SCAN+U on this structure."]}, "run_times": {"this_property": ["HSE06 single point with band energies (18 atoms, 48 k-points, bands at 4 k-points, spin-polarised): 99 s on 16 vCPUs (AMD EPYC)."]}}